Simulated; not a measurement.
{"formula": "Ni2InTaO6", "space_group": "R3", "property": "Bader charges", "method": {"name": "r²SCAN+U (U = 2.4 eV on Ni), with Bader's analysis of the density", "program": "our DFT code", "known_error": "In our tests on over 100 crystals, our DFT code's and VASP's mean charges of an element differed by 0.01 e in the median, and by about 0.3 e at most, in perchlorates, where our DFT code's match a calculation with all the electrons."}, "notes": ["A Bader charge is not an oxidation state: in a salt it's usually smaller, and in an alloy it also counts how the atoms share the space.", "Our own script averages the atoms' charges, and gives any maximum of the density on a bond between two like atoms of a non-metal or metalloid to those atoms.", "The values leave out spin–orbit coupling.", "The remaining notes are on the crystal's structure and ground state.", "In our tests on oxides of divalent Mn or Ni, the gap in r²SCAN with a U was mostly too narrow, by up to 1.8 eV.", "r²SCAN+U can choose the wrong magnetic order, or give one to a crystal that really has none."], "structure": {"cell": {"a": 5.21, "c": 14.154}, "sites": [["Ni", "3a", 0, 0, 0], ["Ni", "3a", 0, 0, 0.4992], ["In", "3a", 0, 0, 0.7072], ["Ta", "3a", 0, 0, 0.2025], ["O", "9b", 0.0112, 0.7142, 0.1029], ["O", "9b", 0.0229, 0.3419, 0.2645]], "relaxed_in": "r²SCAN+U (U = 2.4 eV on Ni)", "starting_structure": "a calculated one from the Alexandria database"}, "values": {"mean_charges_e": {"Ni": 1.32, "In": 2.01, "Ta": 3.02, "O": -1.28}, "mean_basin_volumes_Å3": {"Ni": 9.0, "In": 11.5, "Ta": 9.1, "O": 12.1}}, "ground_state": {"method": "r²SCAN+U", "program": "our DFT code", "energy_above_hull_meV_per_atom": 41, "magnetic_order": "ferrimagnetic"}, "notes_on_the_results": {"notes": ["The remaining notes are on the crystal's structure and ground state.", "Its opposed Ni moments are equal, as in an antiferromagnet, and it counts as ferrimagnetic only because no symmetry relates their sites."]}, "run_times": {"this_property": ["Our DFT code, r²SCAN+U single point with Bader charges (10 atoms, 392 k-points, spin-polarised): 21 s on 16 vCPUs (AMD EPYC)."]}}